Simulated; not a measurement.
{"material": "amorphous Zn₄₂In₃₀Mg₂₈ oxide", "family": "amorphous oxide semiconductors", "design": {"base": "Zn", "second": "In", "second_percent": 30, "third": "Mg", "third_percent": 28, "fourth": null, "fourth_percent": 0}, "nominal_atomic_percent": {"In": 13.95, "Mg": 13.02, "O": 53.49, "Zn": 19.53}, "method": "One cell of this glass, which learned potentials quenched from the melt and DFT then relaxed. One cell's values scatter about the glass's. Springs kept the hot anions from pairing. So fast a quench leaves more disorder than a real glass has, and the composition may really crystallise or unmix. VASP then calculated the cells in r²SCAN+rVV10 at one k-point, without spin. A cell counts as relaxed if no force is over 0.15 eV/Å. A learned potential proposes how the ions follow a strain or a field, and directions in which it slides are pinned. That can leave one cell's modulus a fifth too high. The moduli are Voigt's averages, an upper bound. Neighbours are counted within 1.32 times the cation's usual distance to its three nearest anions, and their means are over the cations. The mean bond length averages each kind of bond's median. The formation energy is from the elements' crystals and molecules, whose runs had their own cutoff and k-meshes, with no correction. The electrons' responses are plain r²SCAN's. ε∞ is from our DFT code, by perturbation theory on a 3×3×3 mesh, with the cells as VASP had relaxed them. The ions' part of κ is VASP's, with Born charges from a finite field at one k-point. The spectrum is VASP's, of independent electrons on a 3×3×3 mesh, with the empty bands raised by HSE06's shift. Tauc's line is fitted where α is 30,000 to 200,000 per cm, and no gap is given where it ends well below the cells' lowest transitions. The index is at 633 nm, from our DFT code's ε∞, with that spectrum's dispersion.", "check_against_measurements": {"summary": "Against measurements on dense films and bulk glasses of oxides and oxynitrides, this method's mean error, and its root-mean-square error in a change, were: density 1% low and 5% (45 cases); Young's modulus 18% low and 21% (29 cases); index 1% high and 3% (34 cases); dielectric constant κ 3% low and 37% (76 cases); Tauc gap 13% low and 23% (31 cases, and 1 with no value). Over amorphous materials of all sorts, they were 1% high and 2% for 50 bond lengths, and 1% high and 13% for 53 coordination numbers. No formation energy or thermal conductivity was compared. Those cases had ε∞ from VASP's finite field at one k-point, so the index and κ with our DFT code's ε∞ haven't been compared with measurements.", "properties": {"density": {"bar": "met", "least_change_taken_as_resolved": "12%"}, "Young's modulus": {"bar": "missed, with an error in a change of 21% (23% among films), against a bar of 11% and 64% for predicting no change", "least_change_taken_as_resolved": "26%"}, "refractive index": {"bar": "missed, with an error in a change of 4.1% among films, against a bar of 3.5% and 19% for predicting no change", "least_change_taken_as_resolved": "7%"}, "dielectric constant κ": {"bar": "missed, with an error in a change of 37% (45% among films), against a bar of 15% and 90% for predicting no change", "least_change_taken_as_resolved": "57%"}, "mean bond length": {"bar": "missed, with an error in a change of 2.7% among films, against a bar of 2% and 22% for predicting no change", "least_change_taken_as_resolved": "4%"}, "mean coordination number": {"bar": "missed, with an error in a change of 13% (15% among films), against a bar of 10% and 69% for predicting no change", "least_change_taken_as_resolved": "17%"}}}, "atoms_in_the_cell": {"In": 14, "Mg": 13, "O": 53, "Zn": 19}, "density_g_per_cm3": 5.444, "youngs_modulus_gpa": 103.381, "mean_coordination": 4.761, "mean_bond_length_angstrom": 2.051, "formation_energy_ev_per_atom": -1.958, "static_dielectric_constant": 12.784, "refractive_index": 2.055, "bulk_modulus_gpa": 97.6, "shear_modulus_gpa": 39.057, "electronic_dielectric_constant": 4.003, "hse06_gap_between_levels_at_gamma_ev": 2.435, "failures": [], "structure_from_the_learned_potential": {"cubic_cell_side_angstrom": 10.717, "positions_angstrom": {"In": [[7.58, 2.329, 6.555], [7.338, 0.037, 8.864], [0.866, 6.356, 3.565], [2.52, 5.88, 8.225], [3.042, 9.232, 4.042], [9.854, 5.52, 7.464], [5.974, 2.095, 1.501], [1.952, 3.762, 5.373], [7.923, 3.726, 9.566], [9.0, 4.98, 4.432], [10.396, 0.512, 6.364], [2.891, 2.793, 10.173], [6.453, 10.264, 3.92], [4.67, 3.271, 7.571]], "Mg": [[6.423, 7.207, 5.108], [9.803, 7.886, 0.78], [9.286, 7.916, 5.676], [6.21, 4.03, 4.435], [10.297, 9.851, 3.676], [8.913, 2.126, 3.187], [0.146, 2.959, 8.48], [0.998, 5.347, 10.685], [1.403, 8.655, 6.619], [0.184, 2.864, 0.857], [3.284, 3.848, 2.396], [3.215, 0.029, 1.678], [8.026, 7.752, 2.893]], "O": [[5.083, 3.106, 3.173], [5.57, 7.057, 6.872], [4.657, 7.725, 4.353], [1.907, 3.876, 0.913], [0.932, 2.205, 6.786], [6.167, 4.073, 6.411], [3.632, 1.566, 8.597], [2.621, 5.276, 3.595], [3.64, 2.38, 5.99], [7.373, 0.966, 2.61], [8.107, 6.7, 1.09], [9.3, 9.294, 2.05], [9.099, 3.493, 7.73], [5.424, 7.492, 10.094], [0.751, 10.156, 7.926], [3.978, 4.401, 9.223], [0.816, 4.833, 8.66], [3.038, 10.172, 6.01], [6.942, 5.766, 3.678], [5.462, 9.977, 8.275], [7.967, 3.128, 4.66], [1.489, 10.287, 2.751], [3.26, 5.001, 6.5], [6.463, 0.421, 0.023], [8.406, 9.01, 9.723], [0.264, 6.456, 1.405], [3.368, 8.333, 1.92], [7.878, 5.748, 8.91], [4.668, 5.421, 1.609], [7.629, 8.701, 4.688], [2.329, 2.539, 3.654], [8.297, 6.186, 6.102], [0.443, 9.055, 10.57], [10.262, 1.364, 1.775], [0.97, 1.849, 9.913], [7.006, 3.732, 0.74], [2.504, 6.55, 10.228], [10.584, 9.355, 5.486], [9.753, 3.941, 2.727], [6.606, 2.308, 8.525], [2.976, 7.776, 7.56], [4.388, 0.022, 3.324], [9.823, 4.056, 10.502], [6.11, 0.853, 5.564], [9.646, 7.018, 3.854], [10.031, 1.014, 4.373], [10.455, 7.516, 7.454], [0.213, 4.995, 5.454], [6.527, 8.914, 2.16], [4.008, 1.719, 0.872], [1.93, 7.682, 4.859], [8.589, 0.616, 7.362], [3.069, 10.049, 10.521]], "Zn": [[2.503, 1.079, 6.977], [4.327, 5.856, 10.524], [0.059, 10.439, 1.107], [0.888, 1.447, 3.32], [4.619, 0.305, 9.809], [5.115, 8.373, 1.08], [7.393, 7.289, 9.984], [7.721, 10.206, 1.245], [4.787, 8.124, 8.284], [3.924, 6.618, 2.934], [9.332, 5.168, 1.343], [2.232, 8.26, 0.285], [3.671, 6.833, 5.823], [4.836, 10.593, 6.568], [6.598, 5.34, 1.783], [6.791, 5.684, 7.323], [4.175, 1.736, 4.263], [1.581, 0.038, 9.512], [10.15, 8.884, 8.768]]}}, "structure_relaxed_by_dft": {"cubic_cell_side_angstrom": 10.697, "positions_angstrom": {"In": [[7.564, 2.323, 6.538], [7.329, 0.023, 8.849], [0.869, 6.351, 3.552], [2.506, 5.875, 8.204], [3.037, 9.216, 4.017], [9.833, 5.496, 7.45], [5.965, 2.077, 1.5], [1.954, 3.767, 5.348], [7.915, 3.706, 9.557], [8.979, 4.969, 4.428], [10.374, 0.512, 6.351], [2.88, 2.793, 10.141], [6.427, 10.23, 3.914], [4.669, 3.258, 7.556]], "Mg": [[6.426, 7.196, 5.124], [9.778, 7.877, 0.776], [9.276, 7.896, 5.666], [6.191, 4.028, 4.423], [10.276, 9.831, 3.668], [8.888, 2.12, 3.179], [0.154, 2.938, 8.45], [0.989, 5.335, 10.659], [1.411, 8.645, 6.595], [0.181, 2.864, 0.863], [3.286, 3.854, 2.384], [3.191, 0.058, 1.67], [8.001, 7.729, 2.893]], "O": [[5.071, 3.105, 3.156], [5.556, 7.044, 6.877], [4.671, 7.744, 4.359], [1.908, 3.871, 0.91], [0.928, 2.207, 6.757], [6.157, 4.068, 6.393], [3.613, 1.561, 8.571], [2.617, 5.26, 3.598], [3.636, 2.39, 5.968], [7.355, 0.96, 2.619], [8.086, 6.689, 1.091], [9.285, 9.269, 2.049], [9.082, 3.473, 7.719], [5.41, 7.475, 10.09], [0.755, 10.139, 7.898], [3.969, 4.394, 9.198], [0.817, 4.806, 8.64], [3.024, 10.151, 5.982], [6.927, 5.768, 3.676], [5.452, 9.96, 8.266], [7.945, 3.123, 4.642], [1.476, 10.275, 2.738], [3.25, 5.006, 6.482], [6.471, 0.423, 0.025], [8.397, 8.986, 9.697], [0.27, 6.457, 1.398], [3.346, 8.293, 1.937], [7.878, 5.728, 8.903], [4.657, 5.41, 1.616], [7.626, 8.686, 4.686], [2.327, 2.54, 3.626], [8.277, 6.178, 6.094], [0.442, 9.034, 10.544], [10.224, 1.359, 1.767], [0.962, 1.84, 9.897], [6.989, 3.72, 0.737], [2.496, 6.533, 10.206], [10.566, 9.332, 5.474], [9.749, 3.93, 2.724], [6.585, 2.302, 8.512], [2.961, 7.775, 7.55], [4.38, 0.028, 3.292], [9.81, 4.063, 10.491], [6.095, 0.85, 5.551], [9.628, 6.997, 3.841], [10.006, 1.015, 4.366], [10.453, 7.486, 7.442], [0.209, 4.986, 5.443], [6.513, 8.892, 2.16], [4.005, 1.708, 0.843], [1.931, 7.666, 4.845], [8.574, 0.615, 7.355], [3.068, 10.019, 10.517]], "Zn": [[2.497, 1.083, 6.942], [4.318, 5.837, 10.507], [0.057, 10.416, 1.099], [0.878, 1.456, 3.315], [4.612, 0.312, 9.804], [5.088, 8.36, 1.091], [7.371, 7.272, 9.963], [7.716, 10.186, 1.249], [4.761, 8.115, 8.289], [3.937, 6.598, 2.96], [9.309, 5.167, 1.352], [2.223, 8.236, 0.294], [3.675, 6.836, 5.817], [4.819, 10.573, 6.56], [6.587, 5.33, 1.776], [6.775, 5.669, 7.329], [4.168, 1.729, 4.252], [1.591, 0.03, 9.485], [10.142, 8.865, 8.743]]}}, "run_times": ["r²SCAN response to a field in our DFT code, 4 runs (99 to 101 atoms): 27 to 33 s each on one H100."]}